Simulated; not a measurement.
{"property": "XPS core-level shifts at a defect", "host": "β-Ga₂O₃", "formula": "Ga2O3", "space_group": "C2/m", "defect": "Zr on a site of Ga next to an interstitial H", "symbol": "Zr_Ga–H_i(0)", "charge": 0, "series": ["Core-level shifts of Zr in β-Ga₂O₃", "Core-level shifts of the host's atoms around a guest on a site of Ga next to an interstitial H in β-Ga₂O₃"], "method": "Every value is calculated by DFT, and not measured, in the plane-wave PAW program VASP 6.6.1. The cell has 170 sites, on a lattice from r²SCAN in our DFT code, with one mean-value k-point, a cutoff of 410 eV, a finer grid for the density than usual and the PAW files Ga_d_GW, H, O and Zr_sv. The start is the lowest state of this charge in an earlier search of many sites, shapes and spins, in r²SCAN and HSE06. Its relaxation is in the meta-GGA r²SCAN, as a closed shell. That state's bonds, charges and core levels are used to choose at most three atoms, within 5.5 Å of the defect. On that structure, r²SCAN, the screened hybrid HSE06 and the GGA PBEsol give each one's binding energy as the difference of two total energies (ΔSCF), without and with a whole core hole. Its electron leaves the cell, the valence electrons relax, and the atoms and the other core electrons are held. The hole has no spin, and there is no spin–orbit coupling. Such an energy holds a constant of the PAW file, so only its shift is given, from a reference in the same supercell. Our own code aligns each cell with the perfect one by its far atoms' core levels, and takes out the potential of a charged defect's images, as Kumagai and Oba's point charges (Phys. Rev. B 89, 195205) in the crystal's calculated static permittivity. Bader charges are from critic2, with the smooth valence density summed in the whole density's basins, so they can differ from all-electron ones. The warm-ups start from neutral atoms' density, which in a charged cell draws a harmless warning from VASP's mixer (BRMIX).", "definitions": "A positive shift is to a higher binding energy. It's that between two peaks of one sample, with one Fermi level, in the limit of few defects. A defect that moves the Fermi level also moves all the peaks together, which isn't counted. A charged defect's own potential is counted, with no screening by free carriers or by a nearby defect of the other sign. The initial-state part is from the Kohn–Sham core level in the ground state, and the screening part is the rest, which is negative where the electrons screen the hole better than at the reference. The final state is the one that an SCF with a closed shell reached, and there are no satellites, widths or intensities. Few atoms lie beside a dilute defect, so a shift doesn't show that its peak could be seen. A small v is a vacancy.", "lab_check": "This method missed its lab check, whose mark was a mean miss of 25%. On 36 shifts of a host's atom with one or two known bonds changed, r²SCAN's mean miss was 0.63 eV, or 56% of the measured shifts' mean size (59% in HSE06 and 52% in PBEsol). Of the 34 that were measured at 0.3 eV or more, it gave 33 the right sign and 1 almost no shift, but it gave the smaller shift of Si–H in silicon the wrong sign. All are lines of O, C, Si, Ge or As, so no metal's line was checked, and none was measured at a lone defect in a bulk crystal. They are of the same bond at a surface, at an interface or in a film, where its strain, screening and charge differ. Our shift was too large in 13 of the 14 where our defect was charged (mostly O–H), and too small in 15 of the 22 where it was neutral. On 6 shifts between two forms of a guest, mostly in heavily doped or implanted samples, r²SCAN's mean miss was 2.55 eV (89%), with every sign right. Most of that miss is from two shifts in SiO₂ between forms of opposite charge, which it made about 2.5 times too large.", "known_error": "In our tests in r²SCAN, a cell about twice as large moved 35 shifts at 16 charged defects by a mean 0.02 eV (1.5% of their mean size) and at most 0.08, and 12 shifts at 6 neutral ones by a mean 0.04 eV (6%) and at most 0.15, at a deep defect in silicon. A cutoff of 600 eV with harder PAW files for the light elements moved 20 shifts by a mean 0.01 eV (0.7%). Like atoms' core levels in the perfect cells differ by up to 0.04 eV, and mostly by under 0.01, so a shift of under 0.1 eV means little. Searching 61 defects again, with three times the random moves, found a lower state at 7 of their 183 stable charges (4%).", "notes": ["H has no core level."], "lines": [{"line": "Zr 3d", "atom": "Zr2", "which": "the defect's own Zr", "neighbours_in_r²SCAN": "1 H at 2.03 Å and 6 O at 2.05 to 2.29 Å", "Bader_charge_in_r²SCAN_e": 2.59, "against": "the line of Zr_Ga(+1) in the same crystal", "shift_eV": {"r²SCAN": -0.84, "HSE06": -0.88, "PBEsol": -0.82}, "agreement_between_methods": "The three methods agree on the sign. They span 0.06 eV, or 7% of their mean size.", "parts_in_r²SCAN_eV": {"initial_state": -0.6, "screening": -0.24}, "alignment_and_images_included_in_r²SCAN_eV": -0.28, "reference_sites_in_r²SCAN": [{"neighbours": "6 O at 2.02 to 2.18 Å", "Bader_charge_e": 2.68}]}, {"line": "O 1s", "atom": "O7", "which": "the O whose bonds the defect changes most, or one of several such, which is on or near a site of its own, 2.1 Å from the nearest part of the defect", "neighbours_in_r²SCAN": "2 Ga at 1.86 Å and 1 Zr at 2.07 Å", "Bader_charge_in_r²SCAN_e": -1.31, "against": "the line of O on the same kind of site in the perfect crystal", "shift_eV": {"r²SCAN": 0.21, "HSE06": 0.21, "PBEsol": 0.19}, "shift_from_the_mean_line_of_all_its_sites_eV": {"r²SCAN": 0.33, "HSE06": 0.34, "PBEsol": 0.3}, "agreement_between_methods": "The three methods agree on the sign. They span 0.02 eV, or 10% of their mean size.", "parts_in_r²SCAN_eV": {"initial_state": 0.31, "screening": -0.1}, "alignment_and_images_included_in_r²SCAN_eV": 0.1, "reference_sites_in_r²SCAN": [{"share": 0.33, "neighbours": "4 Ga at 1.87 to 2.08 Å", "Bader_charge_e": -1.31, "shift_from_the_mean_eV": 0.1}, {"is_this_atom's": true, "share": 0.33, "neighbours": "3 Ga at 1.84 to 1.94 Å", "Bader_charge_e": -1.3, "shift_from_the_mean_eV": 0.12}, {"share": 0.33, "neighbours": "3 Ga at 1.84 to 1.94 Å", "Bader_charge_e": -1.3, "shift_from_the_mean_eV": -0.22}]}, {"line": "O 1s", "atom": "O10", "which": "of the O at and around the defect, the one with the largest negative initial-state shift, which is on or near a site of its own, 2.3 Å from the nearest part of the defect", "neighbours_in_r²SCAN": "3 Ga at 1.87 to 1.88 Å", "Bader_charge_in_r²SCAN_e": -1.29, "against": "the line of O on the same kind of site in the perfect crystal", "shift_eV": {"r²SCAN": -0.44, "HSE06": -0.46, "PBEsol": -0.41}, "shift_from_the_mean_line_of_all_its_sites_eV": {"r²SCAN": -0.32, "HSE06": -0.33, "PBEsol": -0.31}, "agreement_between_methods": "The three methods agree on the sign. They span 0.05 eV, or 11% of their mean size.", "parts_in_r²SCAN_eV": {"initial_state": -0.28, "screening": -0.16}, "alignment_and_images_included_in_r²SCAN_eV": 0.1, "reference_sites_in_r²SCAN": [{"share": 0.33, "neighbours": "4 Ga at 1.87 to 2.08 Å", "Bader_charge_e": -1.31, "shift_from_the_mean_eV": 0.1}, {"is_this_atom's": true, "share": 0.33, "neighbours": "3 Ga at 1.84 to 1.94 Å", "Bader_charge_e": -1.3, "shift_from_the_mean_eV": 0.12}, {"share": 0.33, "neighbours": "3 Ga at 1.84 to 1.94 Å", "Bader_charge_e": -1.3, "shift_from_the_mean_eV": -0.22}]}], "structure_in_r²SCAN": {"shape": "One H lies between the sites, with 2 Ga at 1.84 Å, 1 Zr at 2.03 Å and 3 O at 2.15 to 2.20 Å. One Zr lies 0.30 Å from a 6-fold site of Ga, with 1 H at 2.03 Å and 6 O at 2.05 to 2.29 Å. Those two atoms are 2.03 Å apart. The site of Ga that holds Zr is of kind 2 of 2, which has 6 O at 1.94 to 2.07 Å in the perfect crystal.", "largest_force_eV_per_Å": 0.03, "triplet_above_the_closed_shell_at_this_structure_and_k_point_eV": 3.2, "nearest_and_most_shifted_atoms": {"columns": "atom, x, y and z (Å from the defect's middle), Bader charge (e), and initial-state shift (eV; Ga 2p, O 1s and Zr 3d) from its own site in the perfect crystal, or for one of the defect's own atoms from its reference", "rows": ["H1 0.324 0.000 -0.963 -0.51 –", "Zr2 -0.324 0.000 0.963 +2.59 -0.60", "Ga3 -0.519 -1.452 -1.713 +1.89 -0.09", "Ga4 -0.519 1.457 -1.716 +1.89 -0.09", "O5 -0.104 -1.832 0.081 -1.29 -0.13", "O6 -0.105 1.832 0.078 -1.30 -0.12", "O7 -2.391 0.001 0.847 -1.31 +0.31", "O8 1.564 0.002 1.888 -1.33 +0.12", "O9 2.519 0.003 -1.141 -1.30 -0.06", "O10 -1.662 0.003 -2.032 -1.29 -0.28", "O11 -0.565 -1.537 2.646 -1.33 -0.05", "O12 -0.566 1.541 2.643 -1.33 -0.04", "O13 0.830 1.522 -3.009 -1.30 -0.02", "O14 0.825 -1.520 -3.013 -1.30 -0.02", "Ga15 2.966 0.004 0.631 +1.90 +0.09", "Ga16 2.721 -1.523 -2.315 +2.00 +0.00", "Ga17 -0.467 -3.178 1.320 +2.00 -0.14", "Ga18 -0.470 3.180 1.314 +2.00 -0.14", "Ga19 -3.385 1.559 0.614 +1.91 +0.13", "Ga20 -3.511 0.000 -2.308 +1.99 -0.16", "O21 -0.598 4.599 2.678 -1.31 +0.13", "O22 -0.596 -4.599 2.683 -1.31 +0.15"]}, "references": {"Zr_Ga(+1)": "One Zr lies on a 6-fold site of Ga, with 6 O at 2.02 to 2.18 Å. The site of Ga that holds Zr is of kind 2 of 2, which has 6 O at 1.94 to 2.07 Å in the perfect crystal."}, "primitive_cell_Å": ["0.0000 3.0398 0.0000", "-1.3888 0.0000 5.6410", "6.1283 -1.5199 0.0022"], "supercell_matrix": [[-2, -2, -1], [-4, 1, 0], [1, -1, -2]], "nearest_image_Å": 12.6}, "run_times": ["r²SCAN relaxation in VASP, with core levels and a triplet's single point, 2 runs (170 to 171 atoms): 1,705 to 2,417 s each on 16 vCPUs (AMD EPYC, Intel Xeon).", "r²SCAN relaxation of the perfect cell in VASP, with core levels (170 atoms): 1,010 s on 16 vCPUs (AMD EPYC).", "r²SCAN single point in VASP, and its Bader charges in critic2, 3 runs (170 to 171 atoms): 614 to 690 s each on 16 vCPUs (AMD EPYC).", "r²SCAN single points without a core hole and with each, in VASP, from a semilocal warm-up, 3 runs (170 to 171 atoms): 1,237 to 2,718 s each on 16 vCPUs (AMD EPYC).", "HSE06 single point without a core hole, in VASP, from a semilocal warm-up, 3 runs (170 to 171 atoms): 2,408 to 3,853 s each on 16 vCPUs (AMD EPYC, Intel Xeon).", "HSE06 single point with a core hole, in VASP, from a semilocal warm-up, 7 runs (170 to 171 atoms): 2,482 to 4,061 s each on 16 vCPUs (AMD EPYC, Intel Xeon).", "PBEsol single points without a core hole and with each, in VASP, from a semilocal warm-up, 3 runs (170 to 171 atoms): 687 to 1,357 s each on 16 vCPUs (AMD EPYC, Intel Xeon).", "PBEsol single point without a core hole, in VASP, from a semilocal warm-up (170 atoms): 371 s on 16 vCPUs (AMD EPYC)."]}